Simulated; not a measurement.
{"material": "amorphous SiO₂/largely crystalline HfO₂ with an oxide layer of B, at 3.6×10¹⁴ cations/cm²", "family": "thinner and thicker dipole layers between amorphous silica and largely crystalline hafnia", "design": {"dopant": "B", "codopant": null, "share": 50, "cations": 4}, "added_cations_1e14_per_cm2": {"B": 3.63}, "method": "Learned potentials made this structure. NEP89 quenched the two films, and PET-MAD relaxed them, and then, with every mass set to 25 u, melted the middle of the stack at 5000 K, held it at 3200 K for 4.5 ps, cooled it to 1400 K in 9 ps and then to 100 K, and relaxed it. r²SCAN at 500 eV (PAW, Γ point, dipole correction) then relaxed it for up to 12 steps, towards 0.12 eV/Å. Atoms tagged 0 stayed where the potentials put them, and those tagged 2 moved as one body. The undoped stacks' and crystalline oxides' values were calculated beforehand in the DFT code, with the same PAW files. A threshold shift is the vacuum step of a blank, which is the same stack with a layer of HfO₂, less this stack's. The blank's layer has as many cations as this one. What HSE06 adds to the blank is taken from a blank with eight. No cell was tested for whether bonds still join the silica to the hafnia.", "check_against_measurements": "At this dose the method failed its check. With La, Al and Y, mean shifts from the blank were 0.165 V off, where predicting no shift gives 0.166, though the three came out in the measured order. From the stack with no layer, which wasn't the check's zero, they were 0.05 V off. The measured values were interpolated or scaled from other doses, and the other elements and quantities are unchecked at this one. No measured shift was compared for B.", "limits": "There is no silicon channel, gate metal or fixed charge, and the layer was put at the interface by hand. The potentials have no explicit long-range electrostatics. PET-MAD's energies favour large dipoles more than r²SCAN's do, so it probably exaggerates differences between layers. The slab's free faces can set its gap. The melt's height is fixed by an assumed volume for each oxide, which the added thickness mostly repeats.", "note": "This is one small glass. Its step scatters from glass to glass by 0.6 to 1.2 V, depending on the layer, so only the mean of many is a prediction. A state's shares are as the DFT code divides it among the atoms, and another division would give other shares.", "zero_of_the_shifts": "The blank only adds HfO₂ to HfO₂, which should shift nothing, yet its vacuum step lies 0.21 ± 0.05 V from that of the stack with no layer, for an unknown cause. So the zero of these shifts is unsure by about that much, and those from the blank were mostly more negative than the measured ones. This layer's mean shift is negative from the blank and positive from the stack with no layer, so the calculation doesn't show which way it moves a threshold.", "threshold_shift_of_all_cells_V": {"mean": -0.098, "standard_error": 0.08, "cells": 127, "mean_from_the_stack_with_no_layer": 0.111}, "r2SCAN": {"vacuum_step_hafnia_less_silica_eV": -1.183, "slab_gap_eV": 4.236, "highest_filled_state_shares": {"O": 0.95, "Si": 0.0, "Hf": 0.04, "B": 0.0}, "lowest_empty_state_shares": {"O": 0.42, "Si": 0.0, "Hf": 0.57, "B": 0.0}, "threshold_shift_V": 0.52, "largest_force_left_eV_per_angstrom": 0.117, "dopants": {"B": {"effective_coordination_number": 2.96, "oxygen_bond_angstrom": 1.367, "share_of_its_oxygens_on_Si": 0.3, "share_of_its_oxygens_on_Hf": 0.6}}, "Si_O_Si_bridges": 45, "oxygens_on_one_Si": 6, "O_O_bonds": 0}, "structure_from_the_learned_potentials": {"cell_angstrom": [10.5, 10.5, 28.0], "elements": "O O O O O O O O O Si O O Si Si O Si Si Si O O O O O O O Si O O O O O Si O O O O O O O O O O Si Si Si O Si O O O Si O O O Si Si O O Si Si Si O Si O Si Si O O Si O Si Si O Hf O O Hf Hf Hf O O Hf Hf O O O O Hf O O O O Hf Hf Hf Hf Hf O O O O Hf Hf O O O Hf O Hf O O O Hf Hf O O Hf O O Hf O Hf O O O Hf Hf O O O O O O Hf O O O O O O O O O O B B B O O O O O O B", "tags": "0110111011010100010100100010011100100001110011011111110100010000010011112111221212211112112211111122211222221222112122222212122111112212221211111111111111", "positions_angstrom": [[2.528, 2.356, 7.948], [2.848, 8.172, 11.199], [9.453, 0.793, 10.44], [9.384, 2.866, 5.675], [2.547, 2.893, 12.372], [0.386, 4.26, 11.604], [9.958, 0.045, 13.621], [5.701, 1.542, 8.333], [4.307, 2.148, 10.52], [1.674, 7.927, 10.106], [9.777, 0.232, 5.945], [0.78, 6.762, 10.765], [1.121, 2.605, 8.722], [9.526, 1.612, 13.76], [4.651, 5.591, 5.405], [5.046, 5.304, 8.559], [5.757, 1.38, 6.72], [9.939, 9.838, 9.9], [10.267, 6.33, 7.76], [8.469, 1.893, 12.569], [6.161, 8.542, 8.063], [0.676, 4.146, 8.565], [6.671, 7.846, 10.606], [8.3, 8.687, 6.393], [2.06, 7.514, 8.546], [2.782, 2.344, 6.329], [2.881, 0.31, 11.54], [6.246, 7.569, 5.62], [6.214, 5.723, 7.528], [0.05, 8.256, 13.771], [0.981, 9.409, 10.01], [10.191, 5.688, 11.287], [2.756, 3.814, 5.641], [6.211, 10.37, 6.246], [7.045, 2.216, 10.434], [10.495, 1.789, 7.88], [9.468, 9.701, 8.399], [2.093, 6.323, 6.236], [4.251, 1.66, 6.107], [4.648, 9.376, 9.966], [1.523, 2.088, 10.188], [9.172, 8.663, 10.698], [6.706, 8.83, 6.566], [8.045, 3.649, 6.261], [3.789, 9.488, 11.348], [4.792, 9.482, 12.604], [3.29, 5.213, 6.224], [7.951, 8.314, 12.882], [4.16, 7.943, 18.33], [4.764, 6.67, 9.405], [2.839, 1.875, 11.134], [5.573, 4.062, 9.413], [7.224, 10.314, 11.331], [9.43, 6.197, 12.633], [1.117, 7.121, 7.275], [8.046, 1.204, 11.179], [1.428, 1.684, 5.68], [7.371, 4.934, 5.433], [9.78, 4.975, 8.527], [1.193, 3.656, 12.867], [6.162, 5.963, 5.922], [6.855, 2.518, 6.285], [9.676, 9.382, 6.828], [8.59, 4.231, 7.701], [10.389, 1.69, 6.249], [5.539, 8.101, 9.473], [3.717, 4.89, 7.754], [0.492, 8.458, 6.583], [7.722, 8.778, 11.37], [9.233, 5.352, 10.008], [5.641, 2.468, 9.662], [9.116, 7.46, 13.61], [3.547, 8.965, 22.595], [3.324, 4.142, 17.292], [1.91, 9.706, 17.285], [2.563, 2.407, 17.52], [1.798, 2.564, 22.165], [1.798, 7.813, 22.162], [9.077, 3.328, 16.946], [7.05, 6.524, 22.531], [6.456, 10.356, 14.134], [3.547, 5.149, 21.064], [5.298, 7.812, 22.163], [1.243, 9.888, 15.022], [0.311, 2.567, 13.671], [3.83, 6.918, 13.708], [7.671, 2.045, 17.508], [0.052, 10.399, 21.064], [0.01, 10.284, 19.029], [8.534, 7.314, 15.113], [0.046, 3.715, 22.588], [5.297, 9.279, 20.775], [1.636, 0.902, 18.373], [5.136, 9.698, 18.444], [5.51, 6.24, 18.328], [2.517, 6.089, 14.896], [6.877, 1.085, 15.677], [7.172, 5.386, 19.017], [0.049, 6.525, 22.531], [3.549, 1.275, 22.537], [1.799, 4.028, 20.773], [7.062, 8.319, 16.025], [6.035, 4.655, 15.48], [8.8, 9.283, 20.771], [1.8, 1.302, 20.583], [8.801, 6.554, 20.577], [8.798, 2.562, 22.158], [0.049, 8.966, 22.589], [8.786, 0.445, 18.233], [7.045, 3.713, 22.584], [5.295, 1.3, 20.577], [7.049, 1.273, 22.528], [8.884, 6.5, 18.501], [2.106, 7.154, 18.17], [5.298, 6.551, 20.579], [5.302, 4.379, 17.453], [5.296, 2.563, 22.158], [8.797, 4.032, 20.77], [8.804, 1.303, 20.575], [0.048, 5.148, 21.063], [1.801, 6.55, 20.579], [7.048, 10.397, 21.062], [10.344, 1.811, 17.593], [3.548, 3.716, 22.59], [3.492, 5.505, 18.872], [7.047, 5.148, 21.062], [3.548, 10.398, 21.068], [9.742, 4.739, 18.204], [5.888, 2.666, 15.229], [3.788, 4.655, 15.386], [5.949, 5.802, 13.811], [3.541, 0.164, 18.982], [1.801, 9.277, 20.771], [8.799, 7.815, 22.159], [6.996, 10.307, 19.004], [3.548, 6.524, 22.534], [0.048, 1.274, 22.534], [5.296, 4.03, 20.768], [0.173, 7.383, 18.405], [7.049, 8.964, 22.588], [7.943, 4.628, 16.001], [1.409, 4.916, 13.842], [1.913, 5.578, 16.906], [5.681, 10.006, 16.587], [5.656, 9.394, 13.634], [0.254, 9.565, 14.139], [5.171, 6.888, 13.875], [8.754, 1.951, 15.141], [5.763, 8.15, 14.27], [5.764, 6.667, 16.362], [2.099, 7.831, 16.026], [7.327, 7.746, 17.956], [8.3, 9.995, 16.531], [1.755, 9.16, 16.068]]}, "structure_after_r2SCAN": {"cell_angstrom": [10.5, 10.5, 28.0], "elements": "O O O O O O O O O Si O O Si Si O Si Si Si O O O O O O O Si O O O O O Si O O O O O O O O O O Si Si Si O Si O O O Si O O O Si Si O O Si Si Si O Si O Si Si O O Si O Si Si O Hf O O Hf Hf Hf O O Hf Hf O O O O Hf O O O O Hf Hf Hf Hf Hf O O O O Hf Hf O O O Hf O Hf O O O Hf Hf O O Hf O O Hf O Hf O O O Hf Hf O O O O O O Hf O O O O O O O O O O B B B O O O O O O B", "tags": "0110111011010100010100100010011100100001110011011111110100010000010011112111221212211112112211111122211222221222112122222212122111112212221211111111111111", "positions_angstrom": [[2.528, 2.356, 7.948], [2.816, 8.082, 11.2], [9.363, 0.704, 10.51], [9.384, 2.866, 5.675], [2.433, 2.702, 12.437], [0.362, 4.139, 11.629], [9.96, -0.19, 13.727], [5.701, 1.542, 8.333], [4.257, 2.151, 10.528], [1.634, 7.859, 10.12], [9.777, 0.232, 5.945], [0.76, 6.661, 10.772], [1.121, 2.605, 8.722], [9.416, 1.336, 13.865], [4.651, 5.591, 5.405], [5.046, 5.304, 8.559], [5.757, 1.38, 6.72], [9.886, 9.773, 9.927], [10.267, 6.33, 7.76], [8.317, 1.634, 12.714], [6.161, 8.542, 8.063], [0.676, 4.146, 8.565], [6.684, 7.716, 10.56], [8.3, 8.687, 6.393], [2.06, 7.514, 8.546], [2.782, 2.344, 6.329], [2.956, 0.221, 11.576], [6.246, 7.569, 5.62], [6.214, 5.723, 7.528], [-0.111, 8.002, 13.878], [0.928, 9.339, 10.061], [10.177, 5.569, 11.296], [2.756, 3.814, 5.641], [6.211, 10.37, 6.246], [6.967, 2.117, 10.51], [10.495, 1.789, 7.88], [9.468, 9.701, 8.399], [2.093, 6.323, 6.236], [4.251, 1.66, 6.107], [4.679, 9.31, 10.038], [1.516, 2.003, 10.168], [9.131, 8.582, 10.712], [6.706, 8.83, 6.566], [8.045, 3.649, 6.261], [3.8, 9.353, 11.408], [4.733, 9.146, 12.706], [3.29, 5.213, 6.224], [7.854, 8.11, 12.889], [4.062, 7.413, 18.542], [4.726, 6.661, 9.385], [2.814, 1.778, 11.147], [5.568, 4.042, 9.407], [7.142, 10.166, 11.382], [9.351, 6.012, 12.618], [1.117, 7.121, 7.275], [7.941, 1.069, 11.251], [1.428, 1.684, 5.68], [7.371, 4.934, 5.433], [9.78, 4.975, 8.527], [1.062, 3.443, 12.915], [6.162, 5.963, 5.922], [6.855, 2.518, 6.285], [9.676, 9.382, 6.828], [8.59, 4.231, 7.701], [10.389, 1.69, 6.249], [5.547, 8.059, 9.467], [3.717, 4.89, 7.754], [0.492, 8.458, 6.583], [7.682, 8.644, 11.391], [9.22, 5.279, 10.011], [5.606, 2.446, 9.683], [8.977, 7.215, 13.643], [3.438, 8.361, 22.812], [3.221, 3.63, 17.465], [1.786, 9.196, 17.519], [2.466, 1.898, 17.758], [1.688, 1.96, 22.382], [1.689, 7.209, 22.379], [8.953, 2.829, 17.142], [6.94, 5.92, 22.748], [6.365, 9.952, 14.297], [3.438, 4.545, 21.281], [5.189, 7.208, 22.38], [1.063, 9.494, 15.293], [0.139, 2.359, 13.684], [3.694, 6.523, 13.924], [7.558, 1.544, 17.704], [-0.058, 9.796, 21.281], [-0.109, 9.767, 19.237], [8.352, 6.958, 15.109], [-0.064, 3.111, 22.805], [5.187, 8.676, 20.992], [1.52, 0.394, 18.603], [5.027, 9.182, 18.647], [5.406, 5.701, 18.52], [2.413, 5.652, 15.11], [6.781, 0.625, 15.868], [7.054, 4.839, 19.23], [-0.061, 5.922, 22.748], [3.44, 0.671, 22.754], [1.689, 3.425, 20.99], [6.936, 7.848, 16.202], [5.928, 4.2, 15.636], [8.691, 8.68, 20.988], [1.691, 0.698, 20.8], [8.692, 5.95, 20.794], [8.688, 1.958, 22.374], [-0.06, 8.363, 22.806], [8.671, -0.056, 18.448], [6.936, 3.109, 22.801], [5.185, 0.697, 20.794], [6.94, 0.67, 22.745], [8.768, 5.944, 18.728], [1.995, 6.617, 18.406], [5.188, 5.948, 20.796], [5.202, 3.883, 17.607], [5.187, 1.959, 22.375], [8.688, 3.428, 20.987], [8.694, 0.7, 20.792], [-0.062, 4.544, 21.28], [1.691, 5.947, 20.796], [6.939, 9.793, 21.279], [10.224, 1.317, 17.816], [3.439, 3.112, 22.807], [3.392, 4.948, 19.079], [6.938, 4.545, 21.279], [3.439, 9.794, 21.285], [9.634, 4.189, 18.449], [5.797, 2.202, 15.414], [3.66, 4.18, 15.56], [5.808, 5.389, 13.992], [3.427, -0.384, 19.195], [1.692, 8.673, 20.988], [8.69, 7.212, 22.376], [6.902, 9.737, 19.215], [3.438, 5.92, 22.751], [-0.061, 0.67, 22.751], [5.186, 3.426, 20.985], [0.072, 6.818, 18.665], [6.939, 8.361, 22.805], [7.835, 4.174, 16.214], [1.253, 4.64, 13.972], [1.819, 5.083, 17.115], [5.581, 9.522, 16.787], [5.566, 9.004, 13.762], [0.14, 9.275, 14.307], [5.04, 6.486, 14.053], [8.671, 1.536, 15.295], [5.646, 7.756, 14.404], [5.623, 6.197, 16.536], [1.888, 7.355, 16.219], [7.253, 7.187, 18.105], [8.188, 9.515, 16.725], [1.571, 8.691, 16.292]]}, "run_times": ["melt and quench of 2 cells with the learned potential PET-MAD, 64 runs (154 atoms): 2,157 to 5,452 s each on 4 vCPUs (AMD EPYC, Intel Xeon).", "r²SCAN relaxation, 128 runs (154 atoms): 102 to 802 s each on 16 vCPUs (AMD EPYC, Intel Xeon).", "HSE06 single point, 4 runs (154 atoms): 323 to 417 s each on 16 vCPUs (AMD EPYC)."]}